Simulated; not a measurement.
{"formula": "La4SnTe2Se", "space_group": "P2/m", "property": "plasma frequency and Fermi velocity", "method": {"name": "r²SCAN+rVV10", "program": "The DFT code and BoltzTraP2 26.3.1", "known_error": "In our tests on 28 metals, its plasma frequencies missed the measured ones by 13% in the median and were mostly too high, most of all in the magnets Fe and FeSn, at 1.7 and 2.6 times the measured."}, "notes": ["BoltzTraP2 interpolated the bands from 4312 irreducible k-points. The sums over the Fermi surface are at 300 K, without spin–orbit coupling. The plasma frequency is Drude's, unscreened. All electrons are taken to have one mean free path λ, which isn't calculated. Correlations that make electrons heavier are left out."], "structure": {"cell": {"a": 7.784, "b": 4.53, "c": 7.92, "beta": 109.4}, "sites": [["La", "2m", 0.2592, 0, 0.7679], ["La", "2n", 0.2494, 0.5, 0.2369], ["Sn", "1a", 0, 0, 0], ["Te", "1f", 0, 0.5, 0.5], ["Te", "1g", 0.5, 0, 0.5], ["Se", "1e", 0.5, 0.5, 0]], "relaxed_in": "r²SCAN+rVV10", "starting_structure": "a calculated one from the Alexandria database"}, "values": {"plasma_frequency_eV": 3.26, "rms_fermi_velocity_1e5_m_per_s": 5.43, "resistivity_times_mean_free_path_1e-16_ohm_m2": 26.2, "lowest_plasma_frequency_eV": 3.06, "highest_plasma_frequency_eV": 3.54, "resistivity_times_mean_free_path_along_best_axis_1e-16_ohm_m2": 23.5, "resistivity_times_mean_free_path_along_worst_axis_1e-16_ohm_m2": 28.9}, "ground_state": {"method": "r²SCAN+rVV10", "program": "dft", "energy_above_hull_meV_per_atom": 18, "magnetic_order": "none"}, "notes_on_the_results": {"notes": ["The plasma frequency is 3.54 eV at 9° from a, 3.17 along b and 3.06 at 9° from the normal to the ab plane, with a root mean square of 3.26. On their own k-mesh, these sums have 0.45 states per eV and atom at the Fermi level.", "The resistivity times λ is 23.5 × 10⁻¹⁶ Ω m² at 2° from a, 26.8 along b and 28.9 at 2° from the normal to the ab plane, with a harmonic mean of 26.2."]}, "run_times": {"this_property": ["r²SCAN+rVV10 single point with band energies, 10 runs (8 atoms, 168 k-points): from 14 s (bands at 234 k-points) to 72 s (bands at 2,156 k-points) on 16 vCPUs (AMD EPYC), summing to 5.3 min.", "BoltzTraP2, band interpolation and Boltzmann transport, 4 runs (8 atoms, 4 bands): from 3 s (78 irreducible k-points) to 17 s (1,616 irreducible k-points) on 4 vCPUs (AMD EPYC), summing to 29 s.", "BoltzTraP2, band interpolation and Boltzmann transport (8 atoms, 4 bands, 4,312 irreducible k-points): 68 s on 32 vCPUs (AMD EPYC).", "Together these used 2.0 vCPU-hours."]}}